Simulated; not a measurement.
{"formula": "MgNi2TeO6", "space_group": "P2_1/c", "property": "Bader charges", "method": {"name": "r²SCAN+U (U = 2.4 eV on Ni), with Bader's analysis of the density", "program": "our DFT code", "known_error": "In our tests on over 100 crystals, our DFT code's and VASP's mean charges of an element differed by 0.01 e in the median, and by about 0.3 e at most, in perchlorates, where our DFT code's match a calculation with all the electrons."}, "notes": ["A Bader charge is not an oxidation state: in a salt it's usually smaller, and in an alloy it also counts how the atoms share the space.", "Our own script averages the atoms' charges, and gives any maximum of the density on a bond between two like atoms of a non-metal or metalloid to those atoms.", "The values leave out spin–orbit coupling.", "The remaining notes are on the crystal's structure and ground state.", "In our tests on oxides of divalent Mn or Ni, the gap in r²SCAN with a U was mostly too narrow, by up to 1.8 eV.", "r²SCAN+U can choose the wrong magnetic order, or give one to a crystal that really has none."], "structure": {"cell": {"a": 5.149, "b": 5.248, "c": 9.221, "beta": 123.11}, "sites": [["Mg", "2a", 0, 0, 0], ["Ni", "4e", 0.2022, 0.0445, 0.7055], ["Te", "2d", 0.5, 0, 0.5], ["O", "4e", 0.1476, 0.1799, 0.4672], ["O", "4e", 0.2185, 0.7115, 0.3947], ["O", "4e", 0.4111, 0.1039, 0.277]], "relaxed_in": "r²SCAN+U (U = 2.4 eV on Ni)", "starting_structure": "a calculated one from the Alexandria database"}, "values": {"mean_charges_e": {"Mg": 1.77, "Ni": 1.33, "Te": 3.43, "O": -1.31}, "mean_basin_volumes_Å3": {"Mg": 4.9, "Ni": 9.3, "Te": 8.3, "O": 12.1}}, "ground_state": {"method": "r²SCAN+U", "program": "our DFT code", "energy_above_hull_meV_per_atom": 68, "magnetic_order": "antiferromagnetic"}, "notes_on_the_results": {"notes": ["The remaining notes are on the crystal's structure and ground state.", "The crystal lies 68 meV per atom above another structure of this formula, one from our own calculations in space group R3."]}, "run_times": {"this_property": ["Our DFT code, r²SCAN+U single point with Bader charges (20 atoms, 200 k-points, spin-polarised): 89 s on 16 vCPUs (AMD EPYC)."]}}